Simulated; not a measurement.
{"series": "Ions by the loss of X from Ru(O)X2, in the gas", "what_changes": "the ligand X", "about": "These values are gathered from the members' own records, and the series may have further members that aren't given here. A pair of members is compared in the methods that have both. The methods disagree on it if two put it in opposite orders, each by more than any stated margin, and it's otherwise too close to tell if one is within that margin. Signs are counted likewise. A percentage is null where the mean size is within the margin. Agreement between methods doesn't show that they're right.", "quantities": [{"quantity": "the threshold at 0 K of dissociative attachment, with the electron on what is lost, in eV", "methods_and_checks": ["A threshold is the least energy that an electron has to bring for the parts at rest, with no barrier or resonance calculated, and a negative one means that the step gives out energy. Single points in PySCF, in a triple-zeta basis with diffuse functions (quadruple zeta for CCSD(T)), on ωB97X-D3(BJ) structures, with a shared spin–orbit shift and, unless the value is vertical, zero-point energy. A member may never have been made. Each ion has the lowest form that any start reached. Other isomers weren't searched for, and may lie lower. Thresholds of attachment aren't checked against measurements."], "members": [{"member": "e⁻ + Ru(O)H2 → Ru(O)H + H⁻ (X = H)", "ωB97M-V": 1.98, "PBE0-D3(BJ)": 2.07, "r²SCAN-D4": 2.13, "B2GP-PLYP-D3(BJ)": 2.21, "CCSD(T)": 2.06}, {"member": "e⁻ + RuOF2 → RuOF + F⁻ (X = F)", "note": "The methods disagree on the spin of RuOF: the quartet is lower in r²SCAN-D4, by up to 0.03 eV. The relaxed RuOF is taken as the doublet in every method. In the reference determinant of B2GP-PLYP-D3(BJ), RuOF is a mixture of spins (⟨S²⟩ is 0.97, against 0.75 for a pure doublet), which makes B2GP-PLYP-D3(BJ) less sure.", "ωB97M-V": 0.8, "PBE0-D3(BJ)": 0.96, "r²SCAN-D4": 1.26, "B2GP-PLYP-D3(BJ)": 0.92, "CCSD(T)": 0.85}, {"member": "e⁻ + RuOCl2 → RuOCl + Cl⁻ (X = Cl)", "note": "The methods disagree on the spin of RuOCl2: the triplet is lower in r²SCAN-D4, by up to 0.03 eV. The relaxed RuOCl2 is taken as the singlet in every method. The methods disagree on the spin of RuOCl: the doublet is lower in ωB97M-V, by up to 0.06 eV. The relaxed RuOCl is taken as the quartet in every method. Its own record has more doubts.", "PBE0-D3(BJ)": -0.06, "r²SCAN-D4": 0.06, "B2GP-PLYP-D3(BJ)": 0.24}, {"member": "e⁻ + RuOBr2 → RuOBr + Br⁻ (X = Br)", "note": "The methods disagree on the spin of RuOBr2: the triplet is lower in r²SCAN-D4, by up to 0.03 eV. The relaxed RuOBr2 is taken as the singlet in every method. The methods disagree on the spin of RuOBr: the doublet is lower in ωB97M-V, by up to 0.02 eV. The relaxed RuOBr is taken as the quartet in every method. Its own record has more doubts.", "ωB97M-V": -0.37, "PBE0-D3(BJ)": -0.3, "r²SCAN-D4": -0.19, "CCSD(T)": -0.16}, {"member": "e⁻ + RuOI2 → RuOI + I⁻ (X = I)", "note": "The methods disagree on the spin of RuOI2: the triplet is lower in r²SCAN-D4, by up to 0.02 eV. The relaxed RuOI2 is taken as the singlet in every method. The doublet of RuOI lies too close to its quartet to be sure of its spin.", "ωB97M-V": -0.68, "PBE0-D3(BJ)": -0.55, "r²SCAN-D4": -0.46, "CCSD(T)": -0.33}, {"member": "e⁻ + RuO(OH)2 → RuO(OH) + OH⁻ (X = OH, hydroxo)", "note": "The methods disagree on the spin of RuO(OH)2: the singlet is lower in ωB97M-V, by up to 0.05 eV. The relaxed RuO(OH)2 is taken as the triplet in every method. The methods disagree on the spin of RuO(OH): the quartet is lower in r²SCAN-D4, by up to 0.03 eV. The relaxed RuO(OH) is taken as the doublet in every method.", "ωB97M-V": 1.57, "PBE0-D3(BJ)": 1.92, "r²SCAN-D4": 2.19, "B2GP-PLYP-D3(BJ)": 1.63, "CCSD(T)": 1.53}]}, {"quantity": "the threshold at 0 K of dissociative ionisation, in eV", "methods_and_checks": ["A threshold is the least energy that an electron has to bring for the parts at rest, with no barrier or resonance calculated, and a negative one means that the step gives out energy. Single points in PySCF, in a triple-zeta basis with diffuse functions (quadruple zeta for CCSD(T)), on ωB97X-D3(BJ) structures, with a shared spin–orbit shift and, unless the value is vertical, zero-point energy. A member may never have been made. Each ion has the lowest form that any start reached. Other isomers weren't searched for, and may lie lower. The check that follows covers only the members that are marked as within it. On 16 measured thresholds of dissociative ionisation (of halomethanes, three hydrides and three carbonyls), ωB97M-V is off by a mean of 0.25 eV (2.1%), which passes the limit of 3% that was set beforehand, as do its trends."], "members": [{"member": "e⁻ + Ru(O)H2 → Ru(O)H⁺ + H + 2 e⁻ (X = H)", "note": "The singlet of Ru(O)H⁺ lies too close to its triplet to be sure of its spin.", "ωB97M-V": 11.77, "PBE0-D3(BJ)": 11.83, "r²SCAN-D4": 12.06, "B2GP-PLYP-D3(BJ)": 11.73, "CCSD(T)": 11.8}, {"member": "e⁻ + RuOF2 → RuOF⁺ + F + 2 e⁻ (X = F)", "ωB97M-V": 13.25, "PBE0-D3(BJ)": 13.35, "r²SCAN-D4": 13.75, "B2GP-PLYP-D3(BJ)": 13.21, "CCSD(T)": 13.32}, {"member": "e⁻ + RuOCl2 → RuOCl⁺ + Cl + 2 e⁻ (X = Cl)", "note": "The methods disagree on the spin of RuOCl2: the triplet is lower in r²SCAN-D4, by up to 0.03 eV. The relaxed RuOCl2 is taken as the singlet in every method. In the reference determinant of CCSD(T), RuOCl2 is a mixture of spins (⟨S²⟩ is 0.45, against 0.00 for a pure singlet), which makes CCSD(T) less sure.", "ωB97M-V": 12.51, "PBE0-D3(BJ)": 12.68, "r²SCAN-D4": 12.97, "B2GP-PLYP-D3(BJ)": 12.55, "CCSD(T)": 12.54}, {"member": "e⁻ + RuOBr2 → RuOBr⁺ + Br + 2 e⁻ (X = Br)", "note": "The methods disagree on the spin of RuOBr2: the triplet is lower in r²SCAN-D4, by up to 0.03 eV. The relaxed RuOBr2 is taken as the singlet in every method. The methods disagree on the spin of RuOBr⁺: the quintet is lower in r²SCAN-D4, by up to 0.07 eV. The relaxed RuOBr⁺ is taken as the singlet in every method. Its own record has more doubts.", "ωB97M-V": 11.85, "PBE0-D3(BJ)": 12.1, "r²SCAN-D4": 12.37, "B2GP-PLYP-D3(BJ)": 12.01, "CCSD(T)": 11.95}, {"member": "e⁻ + RuOI2 → RuOI⁺ + I + 2 e⁻ (X = I)", "note": "The methods disagree on the spin of RuOI2: the triplet is lower in r²SCAN-D4, by up to 0.02 eV. The relaxed RuOI2 is taken as the singlet in every method. The methods disagree on the spin of RuOI⁺: the quintet is lower in r²SCAN-D4, by up to 0.09 eV. The relaxed RuOI⁺ is taken as the singlet in every method. Its own record has more doubts.", "ωB97M-V": 11.17, "PBE0-D3(BJ)": 11.37, "r²SCAN-D4": 11.45, "B2GP-PLYP-D3(BJ)": 11.61, "CCSD(T)": 11.36}, {"member": "e⁻ + RuO(OH)2 → RuO(OH)⁺ + OH + 2 e⁻ (X = OH, hydroxo)", "note": "The methods disagree on the spin of RuO(OH)2: the singlet is lower in ωB97M-V, by up to 0.05 eV. The relaxed RuO(OH)2 is taken as the triplet in every method.", "ωB97M-V": 11.65, "PBE0-D3(BJ)": 11.91, "r²SCAN-D4": 12.25, "B2GP-PLYP-D3(BJ)": 11.57, "CCSD(T)": 11.67}], "agreement": {"margin": 0.05, "all methods": {"on_each_member's_sign": {"agree": 6, "disagree": 0}, "on_each_pair's_order": {"agree": 13, "disagree": 1, "too_close_to_tell": 1}}, "PBE0-D3(BJ) against ωB97M-V": {"on_each_member's_sign": {"agree": 6, "disagree": 0}, "on_each_pair's_order": {"agree": 14, "disagree": 1}, "mean_difference": 0.173, "mean_absolute_difference_as_percent_of_the_mean_size": 1.4, "mean_absolute_difference_in_changes_between_members_as_percent_of_their_mean_size": 11.3}, "r²SCAN-D4 against ωB97M-V": {"on_each_member's_sign": {"agree": 6, "disagree": 0}, "on_each_pair's_order": {"agree": 14, "disagree": 1}, "mean_difference": 0.442, "mean_absolute_difference_as_percent_of_the_mean_size": 3.7, "mean_absolute_difference_in_changes_between_members_as_percent_of_their_mean_size": 17.8}, "B2GP-PLYP-D3(BJ) against ωB97M-V": {"on_each_member's_sign": {"agree": 6, "disagree": 0}, "on_each_pair's_order": {"agree": 14, "disagree": 0, "too_close_to_tell": 1}, "mean_absolute_difference_as_percent_of_the_mean_size": 1.1, "mean_absolute_difference_in_changes_between_members_as_percent_of_their_mean_size": 25.1}, "CCSD(T) against ωB97M-V": {"on_each_member's_sign": {"agree": 6, "disagree": 0}, "on_each_pair's_order": {"agree": 15, "disagree": 0}, "mean_difference": 0.0733, "mean_absolute_difference_as_percent_of_the_mean_size": 0.6, "mean_absolute_difference_in_changes_between_members_as_percent_of_their_mean_size": 8.4}}}, {"quantity": "the threshold at 0 K of dissociative attachment, with the electron on what remains, in eV", "methods_and_checks": ["A threshold is the least energy that an electron has to bring for the parts at rest, with no barrier or resonance calculated, and a negative one means that the step gives out energy. Single points in PySCF, in a triple-zeta basis with diffuse functions (quadruple zeta for CCSD(T)), on ωB97X-D3(BJ) structures, with a shared spin–orbit shift and, unless the value is vertical, zero-point energy. A member may never have been made. Each ion has the lowest form that any start reached. Other isomers weren't searched for, and may lie lower. Thresholds of attachment aren't checked against measurements."], "members": [{"member": "e⁻ + Ru(O)H2 → Ru(O)H⁻ + H (X = H)", "note": "The quintet of Ru(O)H⁻ lies too close to its triplet to be sure of its spin. In the reference determinant of B2GP-PLYP-D3(BJ), Ru(O)H⁻ is a mixture of spins (⟨S²⟩ is 2.27, against 2.00 for a pure triplet), which makes B2GP-PLYP-D3(BJ) less sure.", "ωB97M-V": 1.37, "PBE0-D3(BJ)": 1.39, "r²SCAN-D4": 1.48, "B2GP-PLYP-D3(BJ)": 1.55, "CCSD(T)": 1.33}, {"member": "e⁻ + RuOF2 → RuOF⁻ + F (X = F)", "note": "The methods disagree on the spin of RuOF⁻: in CCSD(T) the singlet, at the neutral's structure, is 0.15 eV below the relaxed quintet that is given, in electronic energy. The methods disagree on the spin of RuOF⁻: the singlet is lower in ωB97M-V, by up to 0.02 eV. The relaxed RuOF⁻ is taken as the quintet in every method. CCSD(T) is unsure, since its triples move it by 0.68 eV for this value. Its own record has more doubts.", "ωB97M-V": 2.2, "PBE0-D3(BJ)": 2.04, "r²SCAN-D4": 2.39, "B2GP-PLYP-D3(BJ)": 2.4, "CCSD(T)": 2.3}, {"member": "e⁻ + RuOCl2 → RuOCl⁻ + Cl (X = Cl)", "note": "The methods disagree on the spin of RuOCl2: the triplet is lower in r²SCAN-D4, by up to 0.03 eV. The relaxed RuOCl2 is taken as the singlet in every method. CCSD(T) is unsure, since its triples move it by 0.66 eV for this value. Its own record has more doubts.", "ωB97M-V": 0.97, "PBE0-D3(BJ)": 1.02, "r²SCAN-D4": 1.29, "B2GP-PLYP-D3(BJ)": 1.37, "CCSD(T)": 1.11}, {"member": "e⁻ + RuOBr2 → RuOBr⁻ + Br (X = Br)", "note": "The methods disagree on the spin of RuOBr2: the triplet is lower in r²SCAN-D4, by up to 0.03 eV. The relaxed RuOBr2 is taken as the singlet in every method. CCSD(T) is unsure, since its triples move it by 0.67 eV for this value. Its own record has more doubts.", "ωB97M-V": 0.29, "PBE0-D3(BJ)": 0.47, "r²SCAN-D4": 0.74, "B2GP-PLYP-D3(BJ)": 0.89, "CCSD(T)": 0.55}, {"member": "e⁻ + RuOI2 → RuOI⁻ + I (X = I)", "note": "The methods disagree on the spin of RuOI2: the triplet is lower in r²SCAN-D4, by up to 0.02 eV. The relaxed RuOI2 is taken as the singlet in every method. ωB97M-V is 0.42 eV from CCSD(T) for this value, so the main value is unsure. Its own record has more doubts.", "ωB97M-V": -0.41, "PBE0-D3(BJ)": -0.13, "r²SCAN-D4": 0.1, "B2GP-PLYP-D3(BJ)": 0.38, "CCSD(T)": 0.01}, {"member": "e⁻ + RuO(OH)2 → RuO(OH)⁻ + OH (X = OH, hydroxo)", "note": "The methods disagree on the spin of RuO(OH)2: the singlet is lower in ωB97M-V, by up to 0.05 eV. The relaxed RuO(OH)2 is taken as the triplet in every method. The methods disagree on the spin of RuO(OH)⁻: the quintet is lower in PBE0-D3(BJ), by up to 0.03 eV. The relaxed RuO(OH)⁻ is taken as the singlet in every method. Its own record has more doubts.", "ωB97M-V": 1.72, "PBE0-D3(BJ)": 2.0, "r²SCAN-D4": 2.23, "B2GP-PLYP-D3(BJ)": 1.74, "CCSD(T)": 1.54}], "agreement": {"margin": 0.05, "all methods": {"on_each_member's_sign": {"agree": 5, "disagree": 1}, "on_each_pair's_order": {"agree": 14, "disagree": 0, "too_close_to_tell": 1}}, "PBE0-D3(BJ) against ωB97M-V": {"on_each_member's_sign": {"agree": 6, "disagree": 0}, "on_each_pair's_order": {"agree": 14, "disagree": 0, "too_close_to_tell": 1}, "mean_difference": 0.108, "mean_absolute_difference_as_percent_of_the_mean_size": 13.9, "mean_absolute_difference_in_changes_between_members_as_percent_of_their_mean_size": 17.5}, "r²SCAN-D4 against ωB97M-V": {"on_each_member's_sign": {"agree": 5, "disagree": 1}, "on_each_pair's_order": {"agree": 15, "disagree": 0}, "mean_difference": 0.348, "mean_absolute_difference_as_percent_of_the_mean_size": 30.0, "mean_absolute_difference_in_changes_between_members_as_percent_of_their_mean_size": 17.4}, "B2GP-PLYP-D3(BJ) against ωB97M-V": {"on_each_member's_sign": {"agree": 5, "disagree": 1}, "on_each_pair's_order": {"agree": 15, "disagree": 0}, "mean_difference": 0.365, "mean_absolute_difference_as_percent_of_the_mean_size": 31.5, "mean_absolute_difference_in_changes_between_members_as_percent_of_their_mean_size": 29.9}, "CCSD(T) against ωB97M-V": {"on_each_member's_sign": {"agree": 5, "disagree": 0, "too_close_to_tell": 1}, "on_each_pair's_order": {"agree": 15, "disagree": 0}, "mean_difference": 0.117, "mean_absolute_difference_as_percent_of_the_mean_size": 16.4, "mean_absolute_difference_in_changes_between_members_as_percent_of_their_mean_size": 22.2}}}]}